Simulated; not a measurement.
{"formula": "DyIrSi", "space_group": "Pnma", "property": "electric field gradients and quadrupole couplings", "method": {"name": "r²SCAN", "program": "our DFT code", "known_error": "These runs use's own PAW data, which differ from the ground state's."}, "notes": ["The gradients are for atoms at rest. Vzz is the tensor's principal value of largest size. A coupling is the size of eQVzz/h, for the isotope's tabulated quadrupole moment Q (Stone, IAEA, INDC(NDS)-0833, 2021).", "Spin–orbit coupling is left out, which can move the gradients at and beside Ir. In our tests it moved some heavy elements' by next to nothing, and Bi's in Bi₂Se₃ by over half.", "In our tests on five metals of lanthanides with 4f in the core, each relaxed in both codes, our DFT code's and VASP's gradients at atoms other than the lanthanide and Pt differed by up to a quarter, and small ones and their asymmetries by more.", "Any hyperfine field from the 4f moments of Dy is left out.", "The remaining notes are on the crystal's structure and ground state.", "Dy is calculated as trivalent, with its 4f electrons held in the core, so their moment and levels are left out. Its PAW file is pslibrary's, regenerated with an added f projector that was set by agreement with VASP.", "The ground state's values with spin–orbit coupling are our DFT code's without it, plus the changes that VASP finds in r²SCAN, since our DFT code can't add it with our PAW files that hold 4f electrons in the core."], "caution": "Some of these results are doubtful; see the notes after them.", "structure": {"cell": {"a": 6.856, "b": 4.228, "c": 7.361}, "sites": [["Dy", "4c", -0.0013, 0.25, 0.1869], ["Ir", "4c", 0.1553, 0.25, 0.5675], ["Si", "4c", 0.2999, 0.25, 0.8907]], "relaxed_in": "r²SCAN", "starting_structure": "a measured one from the Crystallography Open Database"}, "values": {"sites": {"Dy": {"Vzz_1e21_V_per_m2": null}, "Ir": {"Vzz_1e21_V_per_m2": -14.1, "asymmetry": 0.96, "Vzz_axis": "at 69° to its shortest bond (to Si)", "isotope": "191Ir", "quadrupole_coupling_size_MHz": 279, "highest_NQR_line_MHz": 159}, "Si": {"Vzz_1e21_V_per_m2": 1.93, "asymmetry": 0.04}}}, "ground_state": {"method": "r²SCAN", "program": "our DFT code", "energy_above_hull_meV_per_atom": 0, "magnetic_order_without_4f_moments": "none"}, "notes_on_the_results": {"notes": ["In 10²¹ V/m², Vzz comes out as −6.04 (asymmetry 0.82) at Dy. That isn't given as a value, since the 4f electrons are frozen as a round shell, which leaves out their own gradient.", "By Löwdin's projections in our DFT code, Ir's d orbitals hold 8.05 electrons, and dxy + dx²−y² − (dxz + dyz)/2 − dz² is −0.04, with z along the axis of Vzz. These counts move charge from anions to cations, so they compare only between sites with like neighbours, and to about 0.03 electron. A positive imbalance makes Vzz more positive, but uneven p orbitals, which aren't counted, often outweigh it.", "The gradient at Ir is less sure than the known error says.", "At Si, a coarser mesh of k-points may change the gradient by up to a quarter, or by 0.04 × 10²¹ V/m² where it is small.", "Where the asymmetry is near 1, Vzz's sign and axis say little."]}, "run_times": {"this_property": ["Our DFT code, r²SCAN single point with electric field gradients (12 atoms, 924 k-points): 65 s on 4 vCPUs (Intel Xeon).", "Our DFT code, r²SCAN single point with electric field gradients on a coarser k-mesh as a check (12 atoms, 400 k-points): 84 s on 4 vCPUs (Intel Xeon).", "Our DFT code, r²SCAN single point (12 atoms, 400 k-points): 25 s on 4 vCPUs (AMD EPYC).", "Together these used 12 vCPU-minutes."]}}